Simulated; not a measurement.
{"formula": "CrTeI", "space_group": "Pmmn", "property": "Bader charges", "method": {"name": "r²SCAN+rVV10, with Bader's analysis of the density", "program": "our DFT code", "known_error": "In our tests on over 100 crystals, our DFT code's and VASP's mean charges of an element differed by 0.01 e in the median, and by about 0.3 e at most, in perchlorates, where our DFT code's match a calculation with all the electrons."}, "notes": ["A Bader charge is not an oxidation state: in a salt it's usually smaller, and in an alloy it also counts how the atoms share the space.", "Our own script averages the atoms' charges, and gives any maximum of the density on a bond between two like atoms of a non-metal or metalloid to those atoms.", "Electrons between the atoms, as in an electride, count as an atom's unless the density has a maximum there.", "The values leave out spin–orbit coupling.", "The remaining notes are on the crystal's structure and ground state.", "Without a U, r²SCAN+rVV10 can turn an insulating oxide or halide with moments into a metal.", "r²SCAN+rVV10 can give a metal moments that are too large, or that the real one lacks, and can choose the wrong order.", "r²SCAN's large moments on Cr made several metals' volumes over 5% too large in our tests."], "caution": "The crystal's structure or ground state is in some doubt; see the notes after the results.", "structure": {"origin_choice": 2, "cell": {"a": 3.92, "b": 5.46, "c": 8.436}, "sites": [["Cr", "2a", 0.25, 0.25, 0.1378], ["Te", "2b", 0.25, 0.75, 0.0865], ["I", "2b", 0.25, 0.75, 0.6371]], "relaxed_in": "r²SCAN+rVV10", "starting_structure": "a calculated one, made by putting other elements into a structure from the Materials Project or the Crystallography Open Database and relaxing it with the learned potential PET-OMat"}, "values": {"mean_charges_e": {"Cr": 1.08, "Te": -0.6, "I": -0.47}, "mean_basin_volumes_Å3": {"Cr": 12.1, "Te": 34.6, "I": 43.6}}, "ground_state": {"method": "r²SCAN+rVV10", "program": "our DFT code", "energy_above_hull_meV_per_atom": 15, "magnetic_order": "ferromagnetic", "kind_of_order_is_decided_in_this_method": false}, "notes_on_the_results": {"notes": ["The remaining notes are on the crystal's structure and ground state.", "The crystal lies 15 meV per atom above another structure of this formula, one from our own calculations in space group F-43m.", "The magnetic order is undecided, since the lowest states are too close to rank with confidence.", "Spin–orbit coupling takes the ground state's density of states at the Fermi level from 0.15 to 0.20 per eV per atom."]}, "run_times": {"this_property": ["Our DFT code, r²SCAN+rVV10 single point with Bader charges (6 atoms, 504 k-points, spin-polarised): 38 s on 16 vCPUs (Intel Xeon)."]}}